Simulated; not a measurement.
{"formula": "Mn2Pd4GaSn", "space_group": "R-3m", "property": "Bader charges", "method": {"name": "r²SCAN, with Bader's analysis of the density", "program": "our DFT code", "known_error": "In our tests on over 100 crystals, our DFT code's and VASP's mean charges of an element differed by 0.01 e in the median, and by about 0.3 e at most, in perchlorates, where our DFT code's match a calculation with all the electrons."}, "notes": ["Sites are numbered by element in the order of the structure's list, and are given only where an element's atoms differ by 0.05 e or more.", "A Bader charge is not an oxidation state: in a salt it's usually smaller, and in an alloy it also counts how the atoms share the space.", "Our own script averages the atoms' charges, and gives any maximum of the density on a bond between two like atoms of a non-metal or metalloid to those atoms.", "Electrons between the atoms, as in an electride, count as an atom's unless the density has a maximum there.", "The values leave out spin–orbit coupling.", "The remaining notes are on the crystal's structure and ground state.", "r²SCAN can give a metal moments that are too large, or that the real one lacks, and can choose the wrong order."], "values": {"mean_charges_e": {"Mn": 0.9, "Pd": -0.69, "Ga": 0.49, "Sn": 0.46}, "charges_of_unlike_sites_e": {"Pd1": -0.72, "Pd2": -0.65}, "mean_basin_volumes_Å3": {"Mn": 11.2, "Pd": 17.9, "Ga": 12.8, "Sn": 17.2}}, "structure": {"cell": {"a": 4.435, "c": 21.824}, "sites": [["Mn", "6c", 0, 0, 0.2503], ["Pd", "6c", 0, 0, 0.1191], ["Pd", "6c", 0, 0, 0.3714], ["Ga", "3a", 0, 0, 0], ["Sn", "3b", 0, 0, 0.5]], "relaxed_in": "r²SCAN", "starting_structure": "a calculated one, made by putting other elements into a structure from the Materials Project or the Crystallography Open Database and relaxing it with the learned potential PET-OMat"}, "ground_state": {"method": "r²SCAN", "program": "our DFT code", "energy_above_hull_meV_per_atom": 9, "magnetic_order": "ferromagnetic"}, "run_times": {"this_property": ["Our DFT code, r²SCAN single point with Bader charges (8 atoms, 864 k-points, spin-polarised): 57 s on 16 vCPUs (AMD EPYC)."]}}